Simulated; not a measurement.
{"formula": "GaCr5S8", "space_group": "Cm", "property": "refractive index and optical absorption", "method": {"name": "r²SCAN by independent particles, moved to HSE06's gap, without excitons, local fields, phonons or spin–orbit coupling", "program": "dft", "known_error": "We have no test on magnets, and in our tests on 54 other crystals with direct gaps over 1.2 eV, it missed the refractive index measured below the gap by 3% on average."}, "notes": ["In a magnet one shift for all transitions is crude, and those within an ion's own shell, which colour many such crystals, are missing.", "HSE06 can open a false gap in a magnetic chalcogenide, pnictide or intermetallic compound of V, Cr, Fe, Co or Ni that is really a metal, or make a real gap far too wide: in one of our tests three times the measured one.", "The onsets share the error of HSE06's gap. In our tests on 44 magnetic insulators of 3d metals, HSE06 missed the measured gap, mostly an edge of absorption, by 0.7 eV on average, and was usually too wide.", "The remaining notes are on the crystal's structure and ground state.", "r²SCAN can choose the wrong magnetic order, or give one to a crystal that really has none."], "caution": "The crystal's structure or ground state is in some doubt; see the notes after the results.", "values": {"refractive_index_at_long_wavelengths": 2.99, "electronic_permittivity": 8.97, "refractive_index_at_589_nm": 3.49, "refractive_index_at_589_nm_by_polarisation": {"at 6° from a": 3.36, "nearly perpendicular to the ab plane": 3.48, "along b": 3.63}, "birefringence_at_long_wavelengths": 0.156, "birefringence_at_589_nm": 0.27, "abbe_number": null, "onset_of_direct_absorption_at_1_per_μm_eV": 2.28, "onset_above_band_gap_eV": 0.22, "onset_of_direct_absorption_at_10_per_μm_eV": 2.56, "direct_absorption_at_589_nm_per_μm": 0, "efficiency_of_an_ideal_solar_cell_0.5_μm_thick_by_direct_absorption_percent": 15.0}, "structure": {"cell": {"a": 17.954, "b": 3.462, "c": 8.618, "beta": 104.85}, "sites": [["Ga", "2a", 0, 0, 0], ["Cr", "2a", 0.115, 0, 0.4338], ["Cr", "2a", 0.1575, 0, 0.7844], ["Cr", "2a", 0.4505, 0, 0.4524], ["Cr", "2a", 0.7489, 0, 0.1205], ["Cr", "2a", 0.8, 0, 0.4783], ["S", "2a", 0.0287, 0, 0.6006], ["S", "2a", 0.2178, 0, 0.3006], ["S", "2a", 0.2798, 0, -0.0369], ["S", "2a", 0.3701, 0, 0.6326], ["S", "2a", 0.5406, 0, 0.2807], ["S", "2a", 0.6233, 0, 0.9429], ["S", "2a", 0.6938, 0, 0.6114], ["S", "2a", 0.8784, 0, 0.2949]], "relaxed_in": "r²SCAN", "starting_structure": "a guess, made by putting other elements into another crystal's structure, and relaxing or resizing it with learned potentials"}, "ground_state": {"method": "r²SCAN", "program": "dft", "energy_above_hull_meV_per_atom": 63, "magnetic_order": "antiferromagnetic"}, "notes_on_the_results": {"notes": ["Every transition is moved up by 0.92 eV, which makes the least direct gap 2.26 eV, as in HSE06. The band gap in HSE06 is 2.05 eV, and without phonons nothing is absorbed between the two.", "The transition across r²SCAN's least direct gap is forbidden or nearly so: its Kane energy 2|p|²/m is under 0.01 eV. The first transition at that point whose mean Kane energy is 1 eV or more lies 0.91 eV higher.", "Some polarisation reaches 1 per μm at 2.26 eV, and at 2.37 eV all of them do, a spread of 0.11 eV. The first polarisation lies along b and the last nearly perpendicular to the bc plane, 90° apart.", "Up to 9 eV, the mean ε₂, smoothed by 0.1 eV, has peaks of 11 at 3.2 eV and 11 at 4.9 eV.", "The mean index rises by 0.7360 from 656 to 486 nm, for an Abbe number of 3.4, which doesn't count, since the crystal absorbs at or near those wavelengths.", "Sunlight (AM1.5G) offers 13.5 mA/cm² above the band gap of 2.05 eV, of which a film 500 nm thick on a mirror, with no reflection at its front, absorbs 9.3 by direct transitions. With only the radiative loss of a perfect absorber with that gap, a film's efficiency would be 15.0%.", "The remaining notes are on the crystal's structure and ground state.", "The crystal's relaxation moved far from the starting structure.", "The crystal lies 63 meV per atom above another structure of this formula, one built by analogy with a form of CuGaCr₄S₈, in space group F-43m.", "Against the structure on which the magnetic orders were first compared, the lowest one's relaxation strains the crystal by up to 1.2% and shifts atoms by up to 0.10 Å.", "Without a U, the gap in r²SCAN of a compound with moments on an open d shell can be several times too narrow."]}, "run_times": {"this_property": ["HSE06 single point with band energies (28 atoms, 12 k-points, bands at 7 k-points, spin-polarised): 2.2 min on 16 vCPUs (AMD EPYC).", "r²SCAN single point with independent-particle optics (28 atoms, 96 k-points, 48-point k-mesh for the optics, 283 bands, k·p interpolation between the k-points, spin-polarised): 3.9 min on 16 vCPUs (AMD EPYC).", "r²SCAN single point with independent-particle optics (28 atoms, 96 k-points, 1 k-point for the optics, 89 empty bands, spin-polarised): 1.8 min on 16 vCPUs (AMD EPYC).", "Together these used 2.1 vCPU-hours."]}}